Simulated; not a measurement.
{"formula": "Tl2ScInO6", "space_group": "R3", "property": "refractive index and optical absorption", "method": {"name": "r²SCAN by independent particles, moved to HSE06's gap, without excitons, local fields, phonons or spin–orbit coupling", "program": "dft", "known_error": "In our tests on 54 crystals with direct gaps over 1.2 eV, it missed the refractive index measured below the gap by 3% on average, while Abbe numbers were about a quarter too high, and absorption near the edge was often only half the measured."}, "notes": ["If p, d or f levels of Tl form a band edge, spin–orbit coupling mixes them, which can brighten a weak or forbidden transition, though not one that parity forbids.", "The onsets share the error of HSE06's gap. In our tests on 31 oxides and halides of Zn, Cd, Ga, In, Ge, Sn or Sb, HSE06's gap was nearly always narrower than the measured one, by 0.55 eV on average.", "The remaining notes are on the crystal's structure and ground state.", "The gap of an oxide of Zn, Cd, In or tetravalent Sn in r²SCAN is often half the real one."], "structure": {"cell": {"a": 5.589, "c": 14.6}, "sites": [["Tl", "3a", 0, 0, 0], ["Tl", "3a", 0, 0, 0.4992], ["Sc", "3a", 0, 0, 0.2207], ["In", "3a", 0, 0, 0.7206], ["O", "9b", 0.0497, 0.3509, 0.288], ["O", "9b", 0.0549, 0.693, 0.7895]], "relaxed_in": "r²SCAN", "starting_structure": "a calculated one from the Alexandria database"}, "values": {"refractive_index_at_long_wavelengths": 2.26, "electronic_permittivity": 5.11, "refractive_index_at_589_nm": 2.43, "refractive_index_at_589_nm_by_polarisation": {"across c": 2.48, "along c": 2.34}, "birefringence_at_long_wavelengths": 0.121, "birefringence_at_589_nm": 0.138, "abbe_number": null, "onset_of_direct_absorption_at_1_per_μm_eV": 2.46, "onset_above_band_gap_eV": 0.36, "onset_of_direct_absorption_at_10_per_μm_eV": 3.0, "direct_absorption_at_589_nm_per_μm": 0, "efficiency_of_an_ideal_solar_cell_0.5_μm_thick_by_direct_absorption_percent": 13.0}, "ground_state": {"method": "r²SCAN", "program": "dft", "energy_above_hull_meV_per_atom": 35, "magnetic_order": "none"}, "notes_on_the_results": {"notes": ["Every transition is moved up by 0.81 eV, which makes the least direct gap 2.11 eV, as in HSE06. That is also its band gap, to within 0.02 eV.", "The transition across r²SCAN's least direct gap, at Γ, is weak: its Kane energy 2|p|²/m is 0.09 eV, as a mean over polarisations (0.13 across c and 0.00 along c). That is summed over the 2 transitions within about 0.03 eV of the lowest. The first transition at that point whose mean Kane energy is 1 eV or more lies 0.43 eV higher.", "Direct absorption that is under 1 per μm, but can still matter in a thick piece, begins at the least direct gap of 2.11 eV.", "The polarisations' onsets lie close together: their spread, from where one reaches 1 per μm to where all do, is 0.04 eV.", "Up to 9 eV, the mean ε₂, smoothed by 0.1 eV, has peaks of 5.4 at 5.0 eV and 4.3 at 7.1 eV.", "The mean index rises by 0.2289 from 656 to 486 nm, for an Abbe number of 6.3, which doesn't count, since the crystal absorbs at or near those wavelengths.", "Sunlight (AM1.5G) offers 12.4 mA/cm² above the band gap of 2.10 eV, of which a film 500 nm thick on a mirror, with no reflection at its front, absorbs 7.9. With only the radiative loss of a perfect absorber with that gap, a film's efficiency would be 13.0%."]}, "run_times": {"this_property": ["HSE06 single point with band energies (10 atoms, 5×5×5 k-mesh, bands at 5 k-points): 31 s on 16 vCPUs (Intel Xeon).", "r²SCAN single point with independent-particle optics (10 atoms, 5×5×5 k-mesh, 78 bands, k·p interpolation between the k-points): 23 s on 4 vCPUs (Intel Xeon).", "r²SCAN single point with independent-particle optics (10 atoms, 5×5×5 k-mesh, 1 k-point for the optics, 19 empty bands): 12 s on 4 vCPUs (Intel Xeon).", "Together these used 11 vCPU-minutes."]}}